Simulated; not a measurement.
{"formula": "BaSe", "space_group": "Fm-3m", "property": "an insulator's quasiparticle gap, as photoemission measures it", "method": {"name": "G₀W₀, starting from the crystal as relaxed in r²SCAN+rVV10", "program": "dft", "settings": {"start": "HSE06"}, "as_run": ["G₀W₀ from HSE06, by the DFT code, on the structure that r²SCAN+rVV10 relaxed in the DFT code, with the screening's full dependence on frequency and without spin–orbit coupling or phonons."], "by_quantity": ["band gap, least direct gap: G₀W₀ from HSE06"], "in_general": "One step of many-body perturbation theory corrects a starting functional's band edges for screened exchange and correlation. Excitons, phonons and spin–orbit coupling, which usually lower absorption edges, are left out. Started from r²SCAN it averaged 0.1 eV above 24 simple solids' measured gaps, and started from HSE06 0.3, scattering by 0.2. From r²SCAN, shallow filled d levels left gaps too narrow, by 1.4 eV in CuCl and 0.5 in ZnO, probably partly because our basis is incomplete. The DFT code calculates the quasiparticle levels. Our own scripts extrapolate them in plane waves and k-points, interpolate the corrections onto the crystal's denser bands, and for heavy atoms may estimate spin–orbit coupling from its effect in r²SCAN."}, "notes": ["G₀W₀ from HSE06, by the DFT code, on the structure that r²SCAN+rVV10 relaxed in the DFT code, with the screening's full dependence on frequency and without spin–orbit coupling or phonons."], "values": {"band_gap_by_G₀W₀_from_HSE06_in_eV": 3.8, "least_direct_gap_by_G₀W₀_from_HSE06_in_eV": 4.03, "excess_of_the_least_direct_gap_over_the_band_gap_by_G₀W₀_from_HSE06_in_eV": 0.24}, "structure": {"cell": {"a": 6.608}, "sites": [["Ba", "4a", 0, 0, 0], ["Se", "4b", 0.5, 0.5, 0.5]], "relaxed_in": "r²SCAN+rVV10", "starting_structure": "a measured one from the Crystallography Open Database"}, "notes_on_the_results": {"notes": ["Band gap by G₀W₀: 3.80 eV, indirect, from Γ to X. The least direct gap is 4.03 eV, at X.", "In HSE06, G₀W₀'s two edge states lie 2.81 eV apart. With bare exact exchange in place of HSE06's exchange and correlation they would lie 8.5 eV apart, so screening takes back 4.7 eV. The quasiparticles' weights Z are 0.79 at the top and 0.83 at the bottom.", "Convergence: 64 k-points, with the screening and the empty bands cut off at 100 eV, give an unconverged 3.47 eV. Extrapolating the mesh, from 27 and 64 points, changes that by +0.04 eV. Extrapolating the basis, by runs with harder PAW files and cutoffs of up to 400 eV on a coarser mesh, from r²SCAN, and by a remainder that is fitted to higher cutoffs in small cells, changes it by +0.29 eV. The numerical error is about ±0.06 eV, mostly from the basis.", "Spin–orbit coupling narrows r²SCAN's gap by 0.13 eV."], "on_the_method": {"caveats": ["The numerical error is about ±0.06 eV, mostly from the basis."], "uncertainty_of_the_calculation": {"band gap": "0.06 eV"}}}, "run_times": {"this_calculation": ["G₀W₀@HSE06 quasiparticle energies with their ground state, 2 runs (2 atoms, 177 bands, 100 eV screening cutoff): 20 s (3×3×3 k-mesh) and 38 s (4×4×4 k-mesh) on 4 vCPUs (Intel Xeon).", "G₀W₀@r²SCAN quasiparticle energies with their ground state, 4 runs (2 atoms, 2×2×2 k-mesh): from 2 s (177 bands, 100 eV screening cutoff) to 2.8 min (1,324 bands, 400 eV screening cutoff) on 4 vCPUs (Intel Xeon), summing to 3.5 min.", "r²SCAN+rVV10 single point with band energies (2 atoms, 5×5×5 k-mesh, bands at 7 k-points): 2 s on 4 vCPUs (Intel Xeon).", "r²SCAN single point, 2 runs (2 atoms): 1 s (5×5×5 k-mesh) and 1 s (8×8×8 k-mesh) on 4 vCPUs (Intel Xeon).", "r²SCAN single point with band energies, 3 runs (2 atoms, 5×5×5 k-mesh): from 1 s (bands at 47 k-points) to 1 s (bands at 11 k-points) on 4 vCPUs (Intel Xeon), summing to 3 s.", "r²SCAN+SOC single point with band energies (2 atoms, 5×5×5 k-mesh, with a search for the band edges over many further k-points): 25 s on 4 vCPUs (Intel Xeon).", "Together these used 20 vCPU-minutes."]}}